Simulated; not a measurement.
{"formula": "SrCrSn(PO4)3", "space_group": "R-3", "property": "dielectric response", "method": {"name": "r²SCAN+U (U = 1 eV on Cr) finite displacements for the vibrations and the Born charges, by forces and Berry phases, and HSE06 perturbation theory for the electronic permittivity, at 0 K, in its magnetic order", "program": "dft", "known_error": "In our tests of this method on magnetic insulators in which HSE06 gave a value, most of them with a U, the electronic permittivity was typically 5% from the measured one (12 crystals, whose mean errors reached 10%), and the static one typically 7% (15, many measured at room temperature, whose mean errors reached 21%)."}, "notes": ["Perturbation theory here doesn't take r²SCAN with spin, so the electronic permittivity is HSE06's, on the same structure.", "The indices and the reflectance, at normal incidence, hold well below the gap and above the vibrations, and the polarisability is by Clausius and Mossotti's relation. A single permittivity is a mean over directions, and the single index and the reflectance follow from the mean electronic permittivity. The principal indices are listed lowest first, and the birefringence is their spread.", "Tensors have x along a and y in the plane of a and b, and a Born tensor is that of the atom at its site's listed position, with a row for each direction of the field. An element's sites are numbered in the structure's order.", "The listed frequencies are harmonic, at Γ and transverse, with each degenerate set given once. Stability away from Γ wasn't calculated.", "The values leave out spin–orbit coupling.", "The remaining notes are on the crystal's structure and ground state.", "In our tests on oxides, the gap in r²SCAN with a U missed measured ones by 0.5 eV on average, and was about as often too wide as too narrow.", "r²SCAN+U can choose the wrong magnetic order, or give one to a crystal that really has none."], "structure": {"cell": {"a": 8.344, "c": 22.941}, "sites": [["Sr", "3a", 0, 0, 0], ["Sr", "3b", 0, 0, 0.5], ["Cr", "6c", 0, 0, 0.1511], ["Sn", "6c", 0, 0, 0.352], ["P", "18f", 0.004, 0.2916, 0.7522], ["O", "18f", 0.0174, 0.2145, 0.6924], ["O", "18f", 0.0273, 0.8308, 0.5881], ["O", "18f", 0.0703, 0.8489, 0.1986], ["O", "18f", 0.0706, 0.8629, 0.9049]], "relaxed_in": "r²SCAN+U (U = 1 eV on Cr)", "starting_structure": "a calculated one from the Open Quantum Materials Database"}, "values": {"static_permittivity": 9.2, "electronic_permittivity": 2.86, "ionic_permittivity": 6.34, "refractive_index": 1.69, "principal_refractive_indices": [1.684, 1.684, 1.709], "birefringence": 0.026, "reflectance_below_the_gap": 0.066, "electronic_polarisability_Å3_per_formula_unit": 21.1, "static_permittivity_tensor": [[10.2, 0, 0], [0, 10.2, 0], [0, 0, 7.27]], "electronic_permittivity_tensor": [[2.84, 0, 0], [0, 2.84, 0], [0, 0, 2.92]], "born_charges_e": [{"site": "Sr1", "mean": 2.6, "tensor": [[2.33, 0.01, 0], [-0.01, 2.33, 0], [0, 0, 3.16]]}, {"site": "Sr2", "mean": 2.6, "tensor": [[2.41, 0.08, 0], [-0.08, 2.41, 0], [0, 0, 2.97]]}, {"site": "Cr", "mean": 3.52, "tensor": [[3.44, 0.21, 0], [-0.21, 3.44, 0], [0, 0, 3.67]]}, {"site": "Sn", "mean": 4.45, "tensor": [[4.31, 0.23, 0], [-0.23, 4.31, 0], [0, 0, 4.74]]}, {"site": "P", "mean": 3.86, "tensor": [[3.77, -0.42, 0.03], [0.46, 4.07, 0.13], [0.39, -0.09, 3.74]]}, {"site": "O1", "mean": -1.85, "tensor": [[-1.32, 0.38, 0.54], [0.35, -1.84, -0.9], [0.42, -0.7, -2.4]]}, {"site": "O2", "mean": -1.94, "tensor": [[-1.32, 0.62, 0.17], [0.54, -2.84, -0.36], [0.17, -0.5, -1.65]]}, {"site": "O3", "mean": -1.75, "tensor": [[-1.31, 0.52, -0.45], [0.29, -1.96, 0.95], [-0.29, 0.96, -1.97]]}, {"site": "O4", "mean": -1.85, "tensor": [[-1.64, 1.03, -0.32], [0.82, -2.35, 0.38], [-0.34, 0.6, -1.55]]}], "infrared_active_frequencies_cm-1": [45, 68, 95, 119, 139, 173, 177, 187, 201, 222, 252, 256, 268, 280, 323, 324, 365, 386, 392, 426, 447, 477, 543, 553, 561, 567, 630, 660, 968, 1030, 1033, 1040, 1045, 1108, 1148, 1211], "permittivity_that_each_adds": [1.21, 1.41, 0.0, 0.01, 0.2, 0.3, 0.18, 0.25, 0.3, 0.01, 0.07, 0.21, 0.01, 0.0, 0.15, 0.0, 0.48, 0.42, 0.15, 0.0, 0.02, 0.03, 0.05, 0.01, 0.03, 0.0, 0.07, 0.03, 0.17, 0.19, 0.05, 0.09, 0.11, 0.07, 0.03, 0.02], "other_optical_frequencies_cm-1": [83, 138, 144, 160, 175, 175, 183, 215, 216, 222, 268, 285, 326, 340, 368, 377, 419, 430, 468, 472, 544, 560, 575, 576, 643, 683, 970, 1033, 1036, 1044, 1051, 1103, 1104, 1188], "highest_polar_longitudinal_frequency_cm-1": 1247}, "ground_state": {"method": "r²SCAN+U", "program": "dft", "energy_above_hull_meV_per_atom": 3, "magnetic_order": "antiferromagnetic"}, "notes_on_the_results": {"notes": ["Of the 6.34 that the ions add to the mean permittivity, 1.41 comes from the vibration at 68 cm⁻¹ (kinetic energy 86% Sr) and 1.21 from that at 45 cm⁻¹ (77% Sr and 15% O). The polar vibrations' mean frequency, weighted by what each adds and taken over inverse squares, is 81 cm⁻¹.", "The lowest optical vibration's kinetic energy is 77% Sr and 15% O, and the highest one's 62% O and 38% P.", "The structure's symmetry forbids piezoelectricity.", "For comparison, the crystal was relaxed again and calculated wholly in PBEsol, with a U of 2.8 eV on Cr. Its volume there is 0.4% larger. Its gap on the k-mesh is then 3.29 eV. That gives a mean electronic permittivity of 3.23 and a static one of 9.99, with the lowest vibration at 43 cm⁻¹. That relaxation, and any run in PBEsol with phonons or Berry phases, count in this record's times, but not in its values."]}, "run_times": {"this_property": ["r²SCAN+U finite-difference Γ-point phonons with their ground state (36 atoms, 25 k-points, spin-polarised): 20 min on 16 vCPUs (AMD EPYC).", "r²SCAN+U single point with Berry-phase polarisation, 37 runs (36 atoms, 3×3×3 k-mesh, spin-polarised): 16 to 34 s each on 16 vCPUs (AMD EPYC), summing to 17 min.", "HSE06 single point (36 atoms, 9 k-points, spin-polarised): 50 s on 16 vCPUs (AMD EPYC).", "HSE06 DFPT permittivity and Born charges with their ground state (36 atoms, 9 k-points, further k-points of its own for the field's response, spin-polarised): 5.6 min on 32 vCPUs (AMD EPYC).", "PBEsol+U single point (36 atoms, 25 k-points, spin-polarised): 31 s on 4 vCPUs (AMD EPYC).", "PBEsol+U single point (36 atoms, 98 k-points, spin-polarised): 26 s on 16 vCPUs (AMD EPYC).", "PBEsol+U relaxation (36 atoms, 25 k-points, spin-polarised, 6 steps): 22 s on 16 vCPUs (AMD EPYC).", "PBEsol+U single point with band energies, 3 runs (36 atoms, 98 k-points, spin-polarised): from 33 s (bands at 44 k-points) to 51 s (bands at 30 k-points) on 16 vCPUs (AMD EPYC), summing to 2.2 min.", "PBEsol+U DFPT Γ-point phonons, permittivity and Born charges with their ground state (36 atoms, 25 k-points, further k-points of its own for the field's response, spin-polarised): 5.2 min on 16 vCPUs (AMD EPYC).", "Together these used 15 vCPU-hours."]}}